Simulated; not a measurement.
{"formula": "LaMgNiCd", "space_group": "Cmc2_1", "property": "Bader charges", "method": {"name": "r²SCAN, with Bader's analysis of the density", "program": "our DFT code", "known_error": "In our tests on over 100 crystals, our DFT code's and VASP's mean charges of an element differed by 0.01 e in the median, and by about 0.3 e at most, in perchlorates, where our DFT code's match a calculation with all the electrons."}, "notes": ["A Bader charge is not an oxidation state: in a salt it's usually smaller, and in an alloy it also counts how the atoms share the space.", "Our own script averages the atoms' charges, and gives any maximum of the density on a bond between two like atoms of a non-metal or metalloid to those atoms.", "Electrons between the atoms, as in an electride, count as an atom's unless the density has a maximum there."], "values": {"mean_charges_e": {"La": 1.19, "Mg": 1.33, "Ni": -1.47, "Cd": -1.05}, "mean_basin_volumes_Å3": {"La": 24.8, "Mg": 8.4, "Ni": 24.3, "Cd": 29.6}}, "structure": {"cell": {"a": 4.363, "b": 9.851, "c": 8.114}, "sites": [["La", "4a", 0, 0.0523, 0], ["Mg", "4a", 0, 0.3391, 0.1997], ["Ni", "4a", 0, 0.2134, 0.5053], ["Cd", "4a", 0, 0.3487, 0.8022]], "relaxed_in": "r²SCAN", "starting_structure": "a calculated one from the Open Quantum Materials Database"}, "ground_state": {"method": "r²SCAN", "program": "our DFT code", "energy_above_hull_meV_per_atom": 4, "magnetic_order": "none"}, "run_times": {"this_property": ["Our DFT code, r²SCAN single point with Bader charges (8 atoms, 540 k-points): 89 s on 4 vCPUs (Intel Xeon)."]}}